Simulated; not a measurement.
{"property": "core-level binding energies and their shifts (XPS)", "surface": "hydroxylated anatase TiO₂(001), with 4.7 terminal OH per nm²", "species": "triazole (1,2,4-triazole), adsorbed whole. 1 of its N is bonded to 1 Ti of the surface. It donates 1 hydrogen bond.", "structure_from": "r²SCAN+rVV10 in our DFT code relaxed it, after a search with a learned potential. It's the lowest structure found in which the adsorbate stays whole, and its reactions, which may lead lower, weren't searched for. In that functional it lies at -1.13 eV from the clean slab and the free adsorbate.", "series": ["Core levels after adsorption of aromatic rings on hydroxylated anatase TiO₂(001), with 4.7 terminal OH per nm², changing the ring", "Core levels after adsorption of triazole on hydroxylated crystalline oxides, changing the oxide"], "slab": "The slab was cut from the bulk crystal, with 4 trilayers, of which the lowest 2 are held. Split water has opened every third row of its Ti–O–Ti bridges, at places that were sought with the learned potential PET-MAD and ranked in r²SCAN+rVV10. Its back has the same ending, which is held too. Here its cell has 15 H, 78 O, 36 Ti, 2 C and 3 N in all, on 1.28 nm², which makes 0.78 of the added species per nm². The spacing of the opened rows is this cell's, and the slab leaves out the real clean face's reconstruction. One OH in six gives no hydrogen bond.", "definition": "A binding energy is the energy that takes one electron out of that atom's core shell, with the other electrons relaxed and the nuclei held, as in the main line of an X-ray photoelectron spectrum (XPS). It counts from the clean face's vacuum level, with the substrate's own lines held where they are on the clean face, as spectra are aligned in practice. A measured spectrum counts from the sample's Fermi level, and so lies several eV lower, so it's the distances between the lines here, the substrate's included, that compare with one. A shift is this line less the other, so that a positive one is a higher binding energy. Its initial-state part is the change in the depth of the shell's Kohn–Sham level without a hole, and its final-state part is the rest, which is negative where the hole is better screened. Satellites, multiplets and vibrations are left out.", "method": "Plane-wave PAW DFT in VASP 6.6.1, in r²SCAN, HSE06 and PBEsol, all on that one structure, with a cutoff of 450 eV, real-space projectors, Gaussian smearing of 0.05 eV, a shifted 2×2 mesh, and the Coulomb kernel cut off across the vacuum. The PAW files are H, O, Ti_sv, C and N_GW. Each energy is the difference of two self-consistent total energies, with and without the hole (ΔSCF). The hole is spherical and has no spin, and the rest of the core is frozen. The runs have no spin. The electron leaves the slab. Our own classical correction turns the thin slab, with a hole in every cell, into a thick solid with one hole. It treats the hole as a charge in a layered dielectric (after Komsa and Pasquarello, Phys. Rev. Lett. 110, 095505, 2013), whose permittivity is the slab's own answer to a field in r²SCAN. With a hole the bands' fillings are held, with few or no empty bands, so VASP's warnings of too few bands and of their order are expected. The energy is minimised until a step gains under 3 meV, or for at most 16 steps (twice, if those still gain over 30), in PBEsol from the ground state's orbitals, and then in each other functional from the last one's. That aims at the state which grows out of the ground state, though where the hole pulls an empty level down, electrons can drift into it. HSE06 took one point of that mesh, plus r²SCAN's change from there to the whole mesh. Charges are Bader's, from critic2, and count the hole's own. They're only a rough guide to a shift, since a hole makes its atom's basin swell, and the border between two atoms of one element moves easily. So a species' gain of Bader electrons overstates what the hole draws from the slab, most of all where its atom is bonded to the surface. A bond here is a distance within about 0.4 Å of the sum of two covalent radii.", "scale": "The calculation gives only differences, so each functional is made to match one measured line of each element, which no shift depends on: N 1s at 405.52 eV in NH3 gas (as given by Jana and Herbert, 2023); C 1s at 290.84 eV in CH4 gas (as given by Wang and Chong, 2025); Ti 2p3/2 at 453.8 eV from the Fermi level in titanium (as given by the X-Ray Data Booklet), with HSE06 made to match r²SCAN on TiCl4 gas instead; O 1s at 539.9 eV in H2O gas (as given by Ozaki et al., 2016). ", "known_errors": "Our lab check was on OH, water and small molecules on oxides, half of them on TiO₂. r²SCAN missed 14 measured shifts between two lines of one element in one sample by 0.30 eV on average, or 11% of their mean size (HSE06 by 0.31 eV and PBEsol by 0.29 eV), and by 1.1 at most, and had the right sign in 14 of the 14 of 0.2 eV or more. It missed 4 distances between lines of unlike elements by 0.34 eV on average, or 0.16% (HSE06 by 0.26 eV and PBEsol by 0.53 eV), and by 0.5 at most. That met our own marks. A transition metal's own line in a compound is less sure: r²SCAN missed 6 measured shifts of Ti, Cr, Fe and Co between gases by 0.45 eV on average, or 18% (HSE06 by 0.30 eV). The scale of Ti is set in a metallic crystal, and carries over to other materials less well. On such scales r²SCAN's binding energies of gases were off from measurements by -0.1 to +0.1 eV for Sn, -1.2 to -0.3 eV for Ti, -1.1 to -0.3 eV for Cr, +0.3 to +0.4 eV for Fe and +0.2 to +0.9 eV for Co (at most 0.3%), and no other element was tested. A distance between such a line and another element's has that error too, and shifts between like compounds should be surer. On the molecules by which we chose the PAW files, r²SCAN's shifts differed on average from those of all-electron PySCF, whose whole core relaxes, by 0.04 eV for N (1%; 8 molecules; 0.02 eV in the final-state part alone), 0.05 eV for C (1%; 10 molecules; 0.03 eV in the final-state part alone), 0.09 eV for Ti (3%; 3 molecules; 0.10 eV in the final-state part alone) and 0.03 eV for O (2%; 8 molecules; 0.05 eV in the final-state part alone). In tests on a few insulators and semiconductors, a line moved by 0.03 eV on average and 0.16 at most with the holes twice as far apart, at the same coverage (21 holes, in PBEsol); by 0.03 eV on average and 0.10 at most with a thicker slab (9 holes, in PBEsol); by 0.01 eV on average and 0.08 at most with a finer k-mesh (15 holes, in PBEsol); by 0.03 eV on average and 0.13 at most with a cutoff of 600 eV and exact projectors (9 holes, in r²SCAN). Between our thin slabs of one compound, the distance of the substrate's own lines from each other varies by up to about 0.4 eV (0.7 in SrTiO₃). No shift of a surface species from a free molecule was checked against measurements, and such a one also has the error of the face's vacuum level. The lines are for this coverage, and include the field of the species in the other cells. In three PBEsol tests outside metals, a quarter of the coverage moved a line by 0.14 to 0.37 eV, or 14 to 27% of the species' change to the vacuum level. A line also depends on its structure: bonds 0.02 Å shorter moved one molecule's Hf 4f by 0.22 eV.", "substrate": {"about": "Its own lines are of a hole on one atom near the clean slab's middle, which is only 5 Å under its outermost atoms, moved by their initial-state shifts to the mean of that element's atoms there.", "binding_energy_eV": {"Ti 2p3/2": {"r²SCAN": 463.5, "HSE06": 463.84, "PBEsol": 463.03}, "O 1s": {"r²SCAN": 535.65, "HSE06": 535.76, "PBEsol": 535.69}}, "standard_deviation_of_those_atoms'_levels_in_r²SCAN_eV": {"Ti": 0.06, "O": 0.12}, "electronic_permittivity_in_the_slab's_middle_in_r²SCAN": 5.7, "change_of_the_vacuum_level_from_the_clean_face's_in_r²SCAN_eV": -0.38}, "lines": [{"line": "N 1s", "atom": "N1", "which_is": "N in triazole, bonded to C and N, and to Ti of the surface", "atoms_like_it_with_itself": 1, "bond_lengths_ang": {"C": [1.33], "N": [1.35], "surface Ti": [2.22]}, "height_over_the_clean_face's_outermost_heavy_atom_ang": 0.6, "binding_energy_eV": {"r²SCAN": 405.76, "HSE06": 405.89, "PBEsol": 405.8}, "shifts": [{"from": "free triazole's N bonded to C and N", "eV": {"r²SCAN": -0.04, "HSE06": 0.01, "PBEsol": -0.12}, "initial-state_part_in_r²SCAN_eV": 1.65, "final-state_part_in_r²SCAN_eV": -1.69}], "in_r²SCAN": {"bader_charge_without_and_with_the_hole_e": [-0.82, -0.81], "species'_gain_of_bader_electrons_with_the_hole": 0.17, "correction_for_the_hole's_images_already_included_eV": 2.78}}, {"line": "C 1s", "atom": "C2", "which_is": "C in triazole, bonded to H and 2 N", "atoms_like_it_with_itself": 1, "bond_lengths_ang": {"H": [1.08], "N": [1.33, 1.34]}, "height_over_the_clean_face's_outermost_heavy_atom_ang": 1.4, "binding_energy_eV": {"r²SCAN": 291.92, "HSE06": 292.08, "PBEsol": 291.84}, "shifts": [{"from": "free triazole's C bonded to H and 2 N (the one at 292.12 eV in r²SCAN, 1.32 and 1.36 Å from its heavy neighbours)", "eV": {"r²SCAN": -0.2, "HSE06": -0.13, "PBEsol": -0.32}, "initial-state_part_in_r²SCAN_eV": 1.26, "final-state_part_in_r²SCAN_eV": -1.46}], "in_r²SCAN": {"bader_charge_without_and_with_the_hole_e": [1.08, -0.22], "species'_gain_of_bader_electrons_with_the_hole": 0.15, "correction_for_the_hole's_images_already_included_eV": 2.82}}, {"line": "C 1s", "atom": "C3", "which_is": "C in triazole, bonded to H and 2 N", "atoms_like_it_with_itself": 1, "bond_lengths_ang": {"H": [1.08], "N": [1.33, 1.33]}, "height_over_the_clean_face's_outermost_heavy_atom_ang": 2.4, "binding_energy_eV": {"r²SCAN": 292.38, "HSE06": 292.54, "PBEsol": 292.29}, "shifts": [{"from": "free triazole's C bonded to H and 2 N (the one at 292.76 eV in r²SCAN, 1.32 and 1.34 Å from its heavy neighbours)", "eV": {"r²SCAN": -0.38, "HSE06": -0.33, "PBEsol": -0.48}, "initial-state_part_in_r²SCAN_eV": 0.94, "final-state_part_in_r²SCAN_eV": -1.32}], "in_r²SCAN": {"bader_charge_without_and_with_the_hole_e": [1.17, -0.18], "species'_gain_of_bader_electrons_with_the_hole": 0.14, "correction_for_the_hole's_images_already_included_eV": 2.9}}, {"line": "N 1s", "atom": "N4", "which_is": "N in triazole, bonded to H, C and N", "atoms_like_it_with_itself": 1, "bond_lengths_ang": {"H": [1.03], "C": [1.33], "N": [1.35]}, "hydrogen_bonds": ["donated to O, 1.80 Å from the H"], "height_over_the_clean_face's_outermost_heavy_atom_ang": 1.2, "binding_energy_eV": {"r²SCAN": 406.88, "HSE06": 406.98, "PBEsol": 406.85}, "shifts": [{"from": "free triazole's N bonded to H, C and N", "eV": {"r²SCAN": -0.77, "HSE06": -0.7, "PBEsol": -0.86}, "initial-state_part_in_r²SCAN_eV": 0.71, "final-state_part_in_r²SCAN_eV": -1.48}], "in_r²SCAN": {"bader_charge_without_and_with_the_hole_e": [-0.93, -0.98], "species'_gain_of_bader_electrons_with_the_hole": 0.15, "correction_for_the_hole's_images_already_included_eV": 2.82}}, {"line": "N 1s", "atom": "N5", "which_is": "N in triazole, bonded to 2 C", "atoms_like_it_with_itself": 1, "bond_lengths_ang": {"C": [1.33, 1.34]}, "height_over_the_clean_face's_outermost_heavy_atom_ang": 2.5, "binding_energy_eV": {"r²SCAN": 404.7, "HSE06": 404.79, "PBEsol": 404.71}, "shifts": [{"from": "free triazole's N bonded to 2 C", "eV": {"r²SCAN": -0.31, "HSE06": -0.25, "PBEsol": -0.41}, "initial-state_part_in_r²SCAN_eV": 0.97, "final-state_part_in_r²SCAN_eV": -1.28}], "in_r²SCAN": {"bader_charge_without_and_with_the_hole_e": [-1.25, -1.1], "species'_gain_of_bader_electrons_with_the_hole": 0.13, "correction_for_the_hole's_images_already_included_eV": 2.9}}, {"line": "Ti 2p3/2", "atom": "Ti6", "which_is": "surface Ti bonded to 5 O, and to N of the species", "atoms_like_it_with_itself": 1, "bond_lengths_ang": {"O": [1.85, 1.88, 1.91, 1.95, 2.02], "species N": [2.22]}, "height_over_the_clean_face's_outermost_heavy_atom_ang": -1.6, "binding_energy_eV": {"r²SCAN": 463.53, "HSE06": 463.84, "PBEsol": 463.09}, "shifts": [{"from": "the substrate's own line", "eV": {"r²SCAN": 0.03, "HSE06": 0.0, "PBEsol": 0.06}, "initial-state_part_in_r²SCAN_eV": -0.08, "final-state_part_in_r²SCAN_eV": 0.11}], "in_r²SCAN": {"bader_charge_without_and_with_the_hole_e": [2.33, 2.12], "correction_for_the_hole's_images_already_included_eV": 2.38}}], "agreement_of_the_functionals": {"shifts_whose_sign_they_agree_on": 4, "shifts_whose_sign_they_disagree_on": 0, "other_shifts_within_0.1_eV_of_zero_in_one_or_more": 2, "their_mean_span": "0.14 eV, or 49% of the shifts' mean size"}, "clean_face's_top_atoms'_binding_energies_in_r²SCAN_eV": ["Ti bonded to 5 O, 1.7 Å deep: 463.21"], "structure": {"about": "In Å, with z along the outward normal. The atoms with lines are numbered, and the rest of the species and the slab's nearest atoms follow.", "cell_ang": [[11.325, 0.0, 0.0], [0.0, 11.325, 0.0], [0.0, 0.0, 25.0]], "atoms": ["N1 0.00 0.00 0.00", "C2 0.52 0.91 0.82", "C3 0.83 -0.92 1.80", "N4 0.21 -1.17 0.65", "N5 1.05 0.39 1.94", "Ti6 -0.62 0.24 -2.12", "H 0.51 1.96 0.58", "H 1.11 -1.69 2.49", "H -0.08 -2.08 0.27", "O -0.51 -3.74 -0.29", "O -0.65 2.00 -1.56", "O -0.78 -1.62 -1.89", "O 1.22 0.21 -2.61", "O -2.51 0.28 -2.58", "O -0.65 0.23 -4.14", "H -0.34 -4.67 -0.09", "Ti -0.69 -3.33 -2.08", "Ti 1.19 0.15 -4.56", "Ti -2.49 0.15 -4.55", "O 3.12 1.83 -1.53", "O 1.22 -3.57 -2.53", "Ti -0.66 3.65 -2.21", "O 3.03 -1.50 -1.49"]}, "run_times": ["the ground state of a slab in VASP, in PBEsol and then r²SCAN, with its answer to a field (134 atoms): 1,741 s on 16 vCPUs (AMD EPYC).", "the ground state of a slab in VASP, in PBEsol and then r²SCAN and then HSE06 (134 atoms): 3,511 s on 16 vCPUs (AMD EPYC).", "a core hole of a slab in VASP, in PBEsol and then r²SCAN, 6 runs (134 atoms): 681 to 900 s each on 16 vCPUs (AMD EPYC, Intel Xeon).", "a core hole of a slab in VASP, in PBEsol and then r²SCAN and then HSE06, 6 runs (134 atoms): 2,635 to 3,580 s each on 16 vCPUs (AMD EPYC, Intel Xeon)."]}